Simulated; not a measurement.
{"material": "amorphous SiO₂/largely crystalline HfO₂ with an oxide layer of 50% Ca and 50% La, at 3.6×10¹⁴ cations/cm²", "family": "thinner and thicker dipole layers between amorphous silica and largely crystalline hafnia", "design": {"dopant": "Ca", "codopant": "La", "share": 50, "cations": 4}, "added_cations_1e14_per_cm2": {"Ca": 1.81, "La": 1.81}, "method": "Learned potentials made this structure. NEP89 quenched the two films, and PET-MAD relaxed them, and then, with every mass set to 25 u, melted the middle of the stack at 5000 K, held it at 3200 K for 4.5 ps, cooled it to 1400 K in 9 ps and then to 100 K, and relaxed it. r²SCAN at 500 eV (PAW, Γ point, dipole correction) then relaxed it for up to 12 steps, towards 0.12 eV/Å. Atoms tagged 0 stayed where the potentials put them, and those tagged 2 moved as one body. The undoped stacks' and crystalline oxides' values were calculated beforehand in the DFT code, with the same PAW files. A threshold shift is the vacuum step of a blank, which is the same stack with a layer of HfO₂, less this stack's. The blank's layer has as many cations as this one. What HSE06 adds to the blank is taken from a blank with eight. No cell was tested for whether bonds still join the silica to the hafnia.", "check_against_measurements": "At this dose the method failed its check. With La, Al and Y, mean shifts from the blank were 0.165 V off, where predicting no shift gives 0.166, though the three came out in the measured order. From the stack with no layer, which wasn't the check's zero, they were 0.05 V off. The measured values were interpolated or scaled from other doses, and the other elements and quantities are unchecked at this one. No measured shift was compared for Ca. Measured with La alone, in other stacks: −55 mV for each 10¹⁴/cm² (Suarez-Segovia et al., IEEE Electron Device Letters), and −0.35 V from a cap of unknown dose (Sato et al., VLSI Symposium 2008).", "limits": "There is no silicon channel, gate metal or fixed charge, and the layer was put at the interface by hand. The potentials have no explicit long-range electrostatics. PET-MAD's energies favour large dipoles more than r²SCAN's do, so it probably exaggerates differences between layers. The slab's free faces can set its gap. The melt's height is fixed by an assumed volume for each oxide, which the added thickness mostly repeats.", "note": "This is one small glass. Its step scatters from glass to glass by 0.6 to 1.2 V, depending on the layer, so only the mean of many is a prediction. A state's shares are as the DFT code divides it among the atoms, and another division would give other shares.", "zero_of_the_shifts": "The blank only adds HfO₂ to HfO₂, which should shift nothing, yet its vacuum step lies 0.21 ± 0.05 V from that of the stack with no layer, for an unknown cause. So the zero of these shifts is unsure by about that much, and those from the blank were mostly more negative than the measured ones.", "threshold_shift_of_all_cells_V": {"mean": -0.35, "standard_error": 0.078, "cells": 127, "mean_from_the_stack_with_no_layer": -0.136}, "r2SCAN": {"vacuum_step_hafnia_less_silica_eV": -2.135, "slab_gap_eV": 3.512, "highest_filled_state_shares": {"Si": 0.03, "O": 0.94, "Hf": 0.0, "Ca": 0.03, "La": 0.0}, "lowest_empty_state_shares": {"Si": 0.0, "O": 0.4, "Hf": 0.6, "Ca": 0.0, "La": 0.0}, "threshold_shift_V": 0.576, "largest_force_left_eV_per_angstrom": 0.347, "dopants": {"Ca": {"effective_coordination_number": 3.09, "oxygen_bond_angstrom": 2.217, "share_of_its_oxygens_on_Si": 1.0, "share_of_its_oxygens_on_Hf": 0.0}, "La": {"effective_coordination_number": 5.61, "oxygen_bond_angstrom": 2.432, "share_of_its_oxygens_on_Si": 0.82, "share_of_its_oxygens_on_Hf": 0.45}}, "Si_O_Si_bridges": 40, "oxygens_on_one_Si": 17, "O_O_bonds": 0}, "structure_from_the_learned_potentials": {"cell_angstrom": [10.5, 10.5, 28.0], "elements": "Si O Si O Si O Si Si O O O Si O Si O O O Si O O O O Si O Si O O O O Si O O O O O O Si Si Si Si Si O O O O O Si O O O O O O O O O Si O O O Si Si O O O Si O Si O O Si Si O O Hf Hf O O Hf O Hf O O O O Hf Hf O Hf O Hf O O Hf O O O O O Hf O Hf O O O O Hf O O O O Hf O O Hf O O Hf Hf O O Hf O Hf Hf O Hf O O O Hf O O O Hf O O O O O O Hf Hf O Ca La O O O La O O Ca", "tags": "010100001111110111111101100110010010111010000111100000100001010011010010121221122121122112221112211121211111221211112211122212121221221222121222111111111", "positions_angstrom": [[3.743, 9.258, 7.376], [4.067, 7.312, 12.523], [0.996, 9.025, 6.535], [3.059, 3.382, 11.751], [5.669, 6.847, 7.542], [3.729, 0.395, 7.59], [1.188, 6.043, 6.216], [9.689, 3.949, 5.984], [8.836, 10.257, 10.19], [1.782, 0.963, 12.5], [5.342, 1.011, 12.337], [8.747, 1.151, 9.416], [1.466, 7.241, 10.227], [3.669, 3.114, 15.222], [6.398, 7.084, 8.968], [7.794, 9.416, 12.499], [0.029, 7.968, 15.302], [7.324, 4.785, 12.296], [0.117, 4.478, 10.06], [9.057, 2.35, 10.485], [4.292, 8.367, 14.928], [1.331, 6.591, 16.926], [3.985, 4.706, 6.337], [7.125, 5.834, 13.467], [0.93, 6.61, 15.316], [5.349, 4.508, 5.411], [6.988, 3.467, 7.245], [7.173, 1.191, 14.141], [9.35, 0.938, 15.439], [10.188, 5.199, 8.65], [9.614, 4.097, 7.611], [0.535, 3.154, 12.272], [8.946, 6.193, 8.934], [3.477, 3.138, 6.575], [2.309, 9.081, 13.192], [4.702, 2.614, 8.657], [3.218, 7.838, 13.787], [8.914, 9.192, 11.4], [6.0, 2.018, 13.419], [4.295, 1.884, 7.272], [7.875, 0.29, 15.34], [2.595, 9.152, 6.227], [4.532, 5.652, 7.587], [8.241, 4.316, 5.279], [0.747, 9.041, 8.146], [3.544, 2.482, 16.767], [1.42, 9.921, 12.105], [8.421, 7.749, 10.783], [10.368, 9.358, 12.149], [8.18, 1.117, 6.24], [0.695, 7.567, 5.868], [9.844, 1.242, 8.25], [0.072, 10.287, 6.047], [0.232, 5.026, 5.398], [1.811, 9.823, 10.536], [2.716, 5.594, 5.812], [6.854, 4.629, 6.093], [5.634, 1.477, 6.46], [7.288, 1.22, 8.651], [4.93, 2.246, 14.628], [9.772, 1.103, 6.598], [9.899, 3.54, 11.213], [5.046, 8.304, 7.04], [3.22, 8.6, 8.769], [7.008, 5.443, 10.816], [7.692, 6.624, 9.869], [6.85, 6.189, 6.603], [1.729, 8.598, 9.435], [0.929, 5.877, 7.826], [10.278, 2.436, 5.8], [2.002, 2.573, 12.669], [7.044, 1.832, 7.155], [7.386, 9.226, 15.033], [2.907, 3.085, 20.709], [5.277, 1.421, 17.457], [1.658, 6.577, 22.295], [5.762, 4.832, 22.719], [6.687, 8.514, 18.372], [2.636, 10.107, 18.571], [0.512, 4.828, 22.721], [1.659, 3.079, 22.295], [2.39, 2.879, 14.252], [8.157, 3.079, 20.709], [6.409, 3.388, 12.554], [9.238, 1.342, 18.956], [9.57, 8.327, 21.191], [6.909, 3.08, 22.296], [6.48, 6.624, 16.704], [2.465, 2.989, 18.563], [0.514, 8.328, 22.715], [4.321, 8.331, 21.191], [5.436, 10.081, 20.905], [4.001, 4.743, 18.871], [5.25, 5.032, 17.214], [9.18, 6.625, 17.168], [0.514, 1.33, 22.718], [8.156, 6.583, 20.708], [1.515, 8.306, 18.846], [1.206, 10.102, 17.049], [5.06, 8.291, 17.065], [2.955, 4.833, 22.667], [7.82, 6.709, 18.614], [0.184, 6.576, 20.905], [6.176, 3.204, 17.16], [4.046, 8.329, 18.983], [9.234, 8.292, 19.131], [7.844, 10.193, 18.654], [9.181, 9.858, 17.243], [0.187, 3.08, 20.905], [2.905, 10.079, 20.707], [1.456, 1.289, 18.862], [9.571, 4.828, 21.192], [4.206, 10.142, 17.138], [1.446, 4.814, 18.741], [10.364, 1.277, 17.199], [9.021, 3.191, 17.1], [8.206, 1.333, 22.667], [1.658, 10.078, 22.292], [0.041, 8.41, 17.436], [10.47, 5.317, 15.244], [6.647, 1.381, 18.991], [9.572, 1.33, 21.191], [5.763, 1.33, 22.72], [6.907, 6.58, 22.294], [7.748, 3.201, 18.626], [2.956, 8.33, 22.665], [2.615, 6.547, 18.634], [2.955, 1.332, 22.66], [3.988, 1.395, 19.058], [8.203, 4.831, 22.663], [4.321, 4.831, 21.192], [9.236, 4.842, 19.063], [8.206, 8.33, 22.667], [8.155, 10.081, 20.71], [10.39, 4.69, 17.317], [5.435, 3.08, 20.906], [2.906, 6.58, 20.708], [5.764, 8.333, 22.718], [6.718, 5.018, 18.776], [0.182, 10.079, 20.905], [1.022, 2.998, 17.029], [4.323, 1.33, 21.189], [6.909, 10.08, 22.296], [5.435, 6.582, 20.904], [4.85, 2.52, 10.688], [8.284, 7.049, 14.959], [4.195, 4.59, 15.516], [2.167, 6.667, 14.277], [6.945, 0.477, 16.713], [5.748, 9.291, 13.077], [8.873, 4.349, 12.157], [3.935, 6.672, 17.128], [2.675, 5.831, 11.311]]}, "structure_after_r2SCAN": {"cell_angstrom": [10.5, 10.5, 28.0], "elements": "Si O Si O Si O Si Si O O O Si O Si O O O Si O O O O Si O Si O O O O Si O O O O O O Si Si Si Si Si O O O O O Si O O O O O O O O O Si O O O Si Si O O O Si O Si O O Si Si O O Hf Hf O O Hf O Hf O O O O Hf Hf O Hf O Hf O O Hf O O O O O Hf O Hf O O O O Hf O O O O Hf O O Hf O O Hf Hf O O Hf O Hf Hf O Hf O O O Hf O O O Hf O O O O O O Hf Hf O Ca La O O O La O O Ca", "tags": "010100001111110111111101100110010010111010000111100000100001010011010010121221122121122112221112211121211111221211112211122212121221221222121222111111111", "positions_angstrom": [[3.743, 9.258, 7.376], [3.926, 7.638, 12.478], [0.996, 9.025, 6.535], [2.87, 3.732, 11.628], [5.669, 6.847, 7.542], [3.729, 0.395, 7.59], [1.188, 6.043, 6.216], [9.689, 3.949, 5.984], [8.606, 10.297, 10.244], [1.649, 1.266, 12.212], [4.911, 1.406, 12.297], [8.725, 1.171, 9.415], [1.376, 7.371, 10.276], [3.448, 3.608, 15.036], [6.398, 7.084, 8.968], [7.757, 9.196, 12.626], [-0.317, 8.554, 14.991], [7.197, 4.927, 12.266], [0.06, 4.51, 10.071], [9.045, 2.36, 10.489], [4.064, 8.839, 14.776], [0.917, 7.231, 16.673], [3.985, 4.706, 6.337], [6.962, 5.98, 13.415], [0.571, 7.195, 15.056], [5.349, 4.508, 5.411], [6.988, 3.467, 7.245], [6.832, 1.291, 13.939], [8.893, 1.54, 15.258], [10.188, 5.199, 8.65], [9.614, 4.097, 7.611], [0.364, 3.389, 12.342], [8.946, 6.193, 8.934], [3.477, 3.138, 6.575], [2.213, 9.505, 13.083], [4.702, 2.614, 8.657], [3.032, 8.232, 13.665], [8.834, 9.214, 11.417], [5.717, 2.302, 13.386], [4.295, 1.884, 7.272], [7.558, 0.571, 15.348], [2.595, 9.152, 6.227], [4.532, 5.652, 7.587], [8.241, 4.316, 5.279], [0.747, 9.041, 8.146], [3.159, 3.143, 16.592], [1.316, 10.204, 11.934], [8.47, 7.753, 10.763], [10.306, 9.564, 12.049], [8.18, 1.117, 6.24], [0.695, 7.567, 5.868], [9.844, 1.242, 8.25], [0.072, 10.287, 6.047], [0.232, 5.026, 5.398], [1.776, 9.975, 10.411], [2.716, 5.594, 5.812], [6.854, 4.629, 6.093], [5.634, 1.477, 6.46], [7.288, 1.22, 8.651], [4.762, 2.669, 14.674], [9.772, 1.103, 6.598], [9.772, 3.625, 11.205], [5.046, 8.304, 7.04], [3.22, 8.6, 8.769], [6.913, 5.524, 10.769], [7.696, 6.655, 9.847], [6.85, 6.189, 6.603], [1.721, 8.662, 9.424], [0.929, 5.877, 7.826], [10.278, 2.436, 5.8], [1.863, 2.84, 12.518], [7.044, 1.832, 7.155], [6.776, 9.584, 15.004], [2.401, 3.721, 20.445], [4.837, 2.001, 17.239], [1.152, 7.213, 22.031], [5.255, 5.468, 22.455], [6.222, 9.095, 18.214], [2.151, 10.736, 18.307], [0.005, 5.464, 22.458], [1.152, 3.715, 22.031], [2.243, 3.147, 14.085], [7.65, 3.715, 20.446], [6.198, 3.621, 12.517], [8.785, 1.88, 18.626], [9.064, 8.963, 20.927], [6.402, 3.716, 22.032], [6.081, 7.182, 16.52], [2.021, 3.64, 18.32], [0.008, 8.964, 22.452], [3.814, 8.967, 20.927], [4.929, 10.717, 20.642], [3.531, 5.364, 18.626], [4.823, 5.633, 16.98], [8.778, 7.229, 16.915], [0.007, 1.966, 22.454], [7.649, 7.219, 20.445], [1.044, 8.934, 18.56], [0.652, 10.748, 16.817], [4.68, 8.903, 16.829], [2.448, 5.469, 22.403], [7.369, 7.303, 18.334], [-0.322, 7.212, 20.642], [5.751, 3.797, 16.96], [3.562, 8.944, 18.735], [8.788, 8.99, 18.833], [7.386, 10.778, 18.386], [8.507, 10.262, 16.73], [-0.32, 3.716, 20.641], [2.399, 10.715, 20.444], [1.001, 1.946, 18.588], [9.065, 5.464, 20.928], [3.728, 10.736, 16.9], [0.977, 5.463, 18.495], [9.945, 2.005, 16.907], [8.594, 3.838, 16.866], [7.699, 1.969, 22.403], [1.151, 10.714, 22.028], [-0.41, 9.01, 17.128], [10.097, 5.915, 14.985], [6.191, 1.978, 18.781], [9.065, 1.966, 20.928], [5.257, 1.966, 22.457], [6.401, 7.216, 22.03], [7.278, 3.809, 18.369], [2.449, 8.966, 22.402], [2.185, 7.196, 18.371], [2.449, 1.968, 22.396], [3.515, 2.007, 18.819], [7.696, 5.467, 22.4], [3.814, 5.467, 20.928], [8.759, 5.486, 18.807], [7.7, 8.966, 22.403], [7.649, 10.717, 20.446], [9.955, 5.346, 17.079], [4.928, 3.716, 20.643], [2.4, 7.216, 20.445], [5.258, 8.969, 22.454], [6.25, 5.621, 18.559], [-0.324, 10.715, 20.642], [0.608, 3.662, 16.745], [3.817, 1.966, 20.926], [6.403, 10.716, 22.032], [4.928, 7.218, 20.64], [4.744, 3.011, 10.637], [7.935, 7.563, 14.626], [3.902, 5.127, 15.189], [1.874, 7.129, 14.097], [6.468, 1.015, 16.545], [5.544, 9.735, 12.912], [8.704, 4.417, 12.104], [3.531, 7.276, 16.883], [2.481, 6.061, 11.529]]}, "run_times": ["melt and quench of 2 cells with the learned potential PET-MAD, 64 runs (153 atoms): 2,078 to 5,791 s each on 4 vCPUs (AMD EPYC, Intel Xeon).", "r²SCAN relaxation, 127 runs (153 atoms): 92 to 796 s each on 16 vCPUs (AMD EPYC, Intel Xeon).", "HSE06 single point, 4 runs (153 atoms): 467 to 1,190 s each on 16 vCPUs (AMD EPYC, Intel Xeon)."]}